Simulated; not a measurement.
{"formula": "C30H34N8O8", "space_group": "P-1", "property": "orbital make-up of the electronic states", "method": {"name": "r²SCAN+rVV10, with Löwdin's projections of the states", "program": "our DFT code", "known_error": "In our tests on 61 crystals, our DFT code and VASP agreed within 0.05 eV on a centre and 1 point on a share nine times in ten, but another choice of orbitals often changes a share by 10 to 60% of itself, and typically moves a centre by 0.1 eV, or by 0.3 for an early metal's d and 0.7 for a metal's p."}, "notes": ["Our DFT code projects the states on free atoms' orbitals, made orthogonal by Löwdin's method, and our own script averages over energy, so counts and shares are approximate.", "A shell's centre is the mean energy of the middle 80% of its filled states, over all its element's atoms, and its marks are the means around their 10% and 90% points. Its count includes its share of the bonds, so a formally empty shell has one too.", "What a shell has below the lowest energy that is counted, as in the 2s bands of N, O and F, is left out, so its count can be short.", "Energies are from the valence-band top, and states are counted down to −12 eV. A shell may have gaps between its marks, so its centre is a mean and needn't be a level. Weight in a distant band can pull a mark far out, and the centre too.", "The shares of the highest filled and the lowest empty state are means over any states that are degenerate with them. Those within 0.3 eV can differ, since a flatter band nearby can outweigh that state.", "The rest of the states lies in shells that aren't named, such as most elements' outer s, or in no orbital, as between the atoms.", "The remaining notes are on the crystal's structure and ground state.", "In a crystal of molecules, the gap in r²SCAN+rVV10 was typically 35 to 45% narrower than by G₀W₀ in our tests."], "structure": {"cell": {"a": 6.533, "b": 7.796, "c": 15.21, "alpha": 96.65, "beta": 102.5, "gamma": 105.06}, "sites": [["C", "2i", 0.0028, 0.0472, 0.0471], ["C", "2i", 0.124, 0.5684, 0.1149], ["C", "2i", 0.2149, 0.9189, 0.9517], ["C", "2i", 0.22, 0.8225, 0.8611], ["C", "2i", 0.2244, 0.4337, 0.6584], ["C", "2i", 0.2435, 0.9237, 0.3077], ["C", "2i", 0.2577, 0.3216, 0.5886], ["C", "2i", 0.28, 0.8072, 0.2343], ["C", "2i", 0.3259, 0.5707, 0.0984], ["C", "2i", 0.3644, 0.5026, 0.3664], ["C", "2i", 0.4118, 0.3991, 0.2978], ["C", "2i", 0.4704, 0.7548, 0.4964], ["C", "2i", 0.468, 0.3543, 0.5754], ["C", "2i", 0.487, 0.2994, 0.8465], ["C", "2i", 0.49, 0.8208, 0.2225], ["H", "2i", -0.0253, 0.4687, 0.0734], ["H", "2i", 0.042, 0.9656, 0.0986], ["H", "2i", 0.0641, 0.4118, 0.6717], ["H", "2i", 0.0964, 0.8321, 0.6727], ["H", "2i", 0.0734, 0.9135, 0.3074], ["H", "2i", 0.135, 0.1751, 0.067], ["H", "2i", 0.1204, 0.2113, 0.5475], ["H", "2i", 0.1707, 0.8309, 0.5807], ["H", "2i", 0.2003, 0.472, 0.376], ["H", "2i", 0.1996, 0.1313, 0.4303], ["H", "2i", 0.2635, 0.8435, 1.0049], ["H", "2i", 0.2843, 0.2884, 0.2507], ["H", "2i", 0.3451, 0.0479, 0.968], ["H", "2i", 0.3362, 0.4723, 0.0443], ["H", "2i", 0.3251, 0.2949, 0.8552], ["H", "2i", 0.3679, 0.6751, 0.8009], ["H", "2i", 0.3696, 0.0784, 0.7312], ["O", "2i", 0.0699, 0.8677, 0.6129], ["O", "2i", 0.0904, 0.8203, 0.7888], ["O", "2i", 0.2765, 0.7359, 0.4944], ["O", "2i", 0.375, 0.743, 0.8666], ["N", "2i", 0.0982, 0.6835, 0.1805], ["N", "2i", 0.3601, 0.1276, 0.4379], ["N", "2i", 0.3859, 0.5701, 0.714], ["N", "2i", 0.4079, 0.0282, 0.3706]], "relaxed_in": "r²SCAN+rVV10", "starting_structure": "a measured one from the Crystallography Open Database"}, "values": {"filled_shells": {"C 2p": {"electrons_per_atom": 2.7, "centre_eV": -4.87, "lower_mark_eV": -9.3, "upper_mark_eV": -1.3}, "H 1s": {"electrons_per_atom": 0.6, "centre_eV": -5.77, "lower_mark_eV": -9.8, "upper_mark_eV": -2.4}, "O 2p": {"electrons_per_atom": 4.8, "centre_eV": -3.44, "lower_mark_eV": -7.6, "upper_mark_eV": -0.8}, "N 2p": {"electrons_per_atom": 3.4, "centre_eV": -4.24, "lower_mark_eV": -9.8, "upper_mark_eV": -0.6}}, "shares_within_0.3_eV_of_the_valence_band_top_percent": {"C 2p": 48, "N 2p": 38, "O 2p": 13, "the rest": 1}, "shares_within_0.3_eV_of_the_conduction_band_bottom_percent": {"C 2p": 65, "N 2p": 23, "O 2p": 9, "the rest": 3}, "shares_of_the_highest_filled_state_percent": {"C 2p": 53, "N 2p": 36, "O 2p": 10, "the rest": 1}, "shares_of_the_lowest_empty_state_percent": {"C 2p": 66, "N 2p": 23, "O 2p": 7, "the rest": 3}}, "ground_state": {"method": "r²SCAN+rVV10", "program": "our DFT code", "energy_above_hull_meV_per_atom": 207, "magnetic_order": "none"}, "run_times": {"this_property": ["Our DFT code, r²SCAN+rVV10 single point with density of states (80 atoms, 48 k-points, 288-point k-mesh for the density of states): 9.1 min on 16 vCPUs (Intel Xeon)."]}}